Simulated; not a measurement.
{"formula": "ZrNi5", "space_group": "F-43m", "property": "relaxed structure and ground state", "method": {"name": "r²SCAN+D3", "program": "dft", "in_general": "The crystal is relaxed with density functional theory in a plane-wave PAW code, using r²SCAN+D3, with spin. That is r²SCAN, a meta-GGA functional, with the D3(BJ) correction for dispersion forces. DFT starts from a learned potential's guess (PET-MAD or PET-OMat) where that lies near the starting structure, and from the starting structure too where the guess goes far. A few collinear magnetic orders are tried wherever a moment survives, and the relaxation keeps the starting symmetry unless such an order lowers it. All this is at 0 K, for perfectly ordered crystals, without zero-point energy, spin–orbit coupling or a Hubbard U. D3 adds an attraction between pairs of atoms, whose strength goes by their elements and their numbers of neighbours. It is used with Becke–Johnson damping and without its three-body term. D4 has one, but its pair terms differ too, since they depend on charges and have other fitted numbers. In the binding between layers, chains or molecules, that difference outweighed the triples in about half of 38 crystals that we compared. For some elements the pairs' strength can change abruptly with the number of neighbours, which put steps of up to 75 meV per atom in the energies of their measured crystals as we scaled the cells. Such steps turned up with Cr, Mn, Fe, Co, Ni, Ge, Mo, Tc, Ru, Pd, In, Sn, W, Re, Tl and Pb, though seldom with some of them.", "caveats": ["In our tests, without D3, r²SCAN made most magnetic metals' net moments too large, a few by over half. A weak moment can be several times too large, and even a large one may not be real."]}, "notes": ["In our tests, without D3, r²SCAN made most magnetic metals' net moments too large, a few by over half. A weak moment can be several times too large, and even a large one may not be real.", "The dispersion term of r²SCAN+D3 can change abruptly with an atom's number of neighbours. As we scaled measured crystals' cells, this put steps of up to 15 meV per atom in the energies of some with Ni. We didn't check this crystal or its elements' references for such a step. One could make its cell and energy wrong."], "values": {"volume_Å3_per_atom": 12.05, "density_g_per_cm3": 8.83, "formation_energy_eV_per_atom": -0.305, "band_gap_eV": 0.0, "magnetic_order": "ferromagnetic", "net_spin_moment_μB_per_formula_unit": 1.53, "largest_atomic_spin_moment_μB": 0.68}, "structure": {"cell": {"a": 6.614}, "sites": [["Zr", "4a", 0, 0, 0], ["Ni", "4c", 0.25, 0.25, 0.25], ["Ni", "16e", 0.6236, 0.6236, 0.6236]], "relaxed_in": "r²SCAN+D3", "starting_structure": "a calculated one from the Materials Project", "before_relaxation": {"space_group": "F-43m", "cell": {"a": 6.648}, "sites": [["Zr", "4a", 0, 0, 0], ["Ni", "4c", 0.25, 0.25, 0.25], ["Ni", "16e", 0.6235, 0.6235, 0.6235]]}}, "notes_on_the_results": {"notes": ["Relaxed ZrNi₅: space group F-43m, 6 atoms in the primitive cell, 12.05 Å³ per atom, 8.83 g/cm³", "Neighbours: Zr has 16 Ni (12 at 2.74 and 4 at 2.86 Å). Ni1 has 12 Ni at 2.74 Å and 4 Zr at 2.86 Å. Ni2 has 9 Ni (3 at 2.31, 3 at 2.37 and 3 at 2.74 Å) and 3 Zr at 2.74 Å [icosahedron].", "Formation energy: −0.305 eV per atom, from ω-Zr (space group P6/mmm; r²SCAN+D3 puts this form 16 meV per atom lower than hcp Zr) and ferromagnetic fcc Ni (space group Fm-3m).", "Magnetism: ferromagnetic, with a net moment of 1.53 μB per formula unit (μ₀M = 0.246 T). The moments within atomic spheres, whose radii are about 0.4 of each atom's shortest bond and so grow with it, are Zr −0.11, Ni1 0.68, Ni2 0.31 μB.", "This is the lowest state found from 11 collinear starts. On the structure relaxed from parallel spins, rougher runs with fewer k-points give the states these energies in meV per magnetic atom, by the share of Ni1–Ni1 pairs that are opposed: parallel, 0; half at 4.68 Å (0.5 μB on only 1/5 of the Ni), +53; 2/3 at 4.68 Å (0.5 μB on only 1/5 of the Ni), +56; no moments, +70. The atoms that count as magnetic here are 1/5 of the Ni.", "Band gap (r²SCAN+D3): none, so it is a metal. The density of states at the Fermi level, averaged over about 0.1 eV, is 0.69 per eV per atom. Its spin polarisation is 60%, in favour of the minority spin."]}, "run_times": {"this_calculation": ["r²SCAN+D3 single point, 10 runs: from 4 s (6 atoms, 432 k-points, light settings) to 34 s (12 atoms, 216 k-points, spin-polarised, light settings) on 4 vCPUs, summing to 2.9 min.", "r²SCAN+D3 single point, 3 runs (12 atoms, spin-polarised): from 9 s (216 k-points, light settings) to 26 s (864 k-points) on 16 vCPUs, summing to 55 s.", "r²SCAN+D3 relaxation (6 atoms, 8×8×8 k-mesh, spin-polarised, 5 steps): 16 s on 4 vCPUs (Intel Xeon).", "r²SCAN+D3 single point, 3 runs (6 atoms, 432 k-points, spin-polarised, light settings): 46 to 88 s each on 4 vCPUs (Intel Xeon), summing to 3.5 min.", "r²SCAN+D3 relaxation (12 atoms, 256 k-points, spin-polarised, 5 steps): 7.3 min on 16 vCPUs (Intel Xeon).", "r²SCAN+D3 single point with band energies (6 atoms, 12×12×12 k-mesh, bands at 108 k-points, spin-polarised): 26 s on 4 vCPUs (Intel Xeon).", "s-dftd3, D3 dispersion energies at several volumes (6 atoms): 1 s on 4 vCPUs (Intel Xeon).", "Together these used 2.7 vCPU-hours."]}}